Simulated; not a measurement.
{"formula": "GdHoAg2O4", "space_group": "P-3m1", "property": "band gap", "method": {"name": "HSE06, without phonons or spin–orbit coupling", "program": "our DFT code", "known_error": "In our tests on 80 compounds of Cu or Ag, HSE06 missed the measured gap by 0.35 eV on average, and was usually too narrow."}, "notes": ["Whether the gap is direct is judged in the zone of the magnetic cell, which is twice as large as the crystal's primitive cell and folds its bands.", "Real 4f levels can lie within the gap, and absorb light below it.", "HSE06 with spin–orbit coupling isn't set up here for magnets.", "The remaining notes are on the crystal's structure and ground state.", "Ho is calculated as trivalent, with its 4f electrons held in the core, so their moment and levels are left out. Its PAW file is pslibrary's, regenerated with an added f projector that was set by agreement with VASP.", "r²SCAN can choose the wrong magnetic order, or give one to a crystal that really has none."], "structure": {"cell": {"a": 3.525, "c": 12.415}, "sites": [["Ag", "2d", "1/3", "2/3", 0.2523], ["Gd", "1a", 0, 0, 0], ["Ho", "1b", 0, 0, 0.5], ["O", "2d", "1/3", "2/3", 0.0868], ["O", "2d", "1/3", "2/3", 0.4181]], "relaxed_in": "r²SCAN", "starting_structure": "a calculated one from the Open Quantum Materials Database"}, "values": {"band_gap_eV": 3.79, "gap_type": "indirect", "least_direct_gap_eV": 3.87, "band_gap_with_spin_orbit_eV": null}, "ground_state": {"method": "r²SCAN", "program": "our DFT code", "energy_above_hull_meV_per_atom": 7, "band_gap_eV": 2.83, "magnetic_order_without_the_4f_moments_of_Ho": "antiferromagnetic"}, "run_times": {"this_property": ["Our DFT code, HSE06 single point with band energies (16 atoms, 36 k-points, bands at 5 k-points, spin-polarised): 6.2 min on 16 vCPUs (Intel Xeon)."]}}